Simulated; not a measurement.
{"formula": "(NH4)3P3O6N3H3·H2O", "space_group": "P2_1", "property": "electric field gradients and quadrupole couplings", "method": {"name": "r²SCAN+rVV10", "program": "dft", "known_error": "In our tests on 74 crystals, 83 quadrupole couplings of various elements lay typically 10% from the measured ones, and within 25% four times in five, though small ones can be far off."}, "notes": ["The gradients are for atoms at rest. Vzz is the tensor's principal value of largest size. A coupling is the size of eQVzz/h, for the isotope's tabulated quadrupole moment Q (Stone, IAEA, INDC(NDS)-0833, 2021). A site's number counts its element's sites in the structure's order.", "Our tests had no ²H, and no ¹⁴N in a molecule. Where water or a CH₃, NH₃ or NH₄ group turns, a measured coupling is an average, and can be far smaller.", "The remaining notes are on the crystal's structure and ground state.", "In a crystal of molecules, the gap in r²SCAN+rVV10 was typically 35 to 45% narrower than by G₀W₀ in our tests."], "caution": "Some of these results are doubtful; see the notes after them.", "values": {"sites": {"P1": {"Vzz_1e21_V_per_m2": -3.15, "asymmetry": 0.83}, "P2": {"Vzz_1e21_V_per_m2": -3.17, "asymmetry": 0.73}, "P3": {"Vzz_1e21_V_per_m2": -4.52, "asymmetry": 0.64}, "O1": {"Vzz_1e21_V_per_m2": 7.67, "asymmetry": 0.08, "isotope": "17O", "quadrupole_coupling_size_MHz": 4.75, "highest_NQR_line_MHz": 1.42}, "O2": {"Vzz_1e21_V_per_m2": 7.37, "asymmetry": 0.07, "isotope": "17O", "quadrupole_coupling_size_MHz": 4.56, "highest_NQR_line_MHz": 1.37}, "O3": {"Vzz_1e21_V_per_m2": 8.15, "asymmetry": 0.2, "isotope": "17O", "quadrupole_coupling_size_MHz": 5.05, "highest_NQR_line_MHz": 1.5}, "O4": {"Vzz_1e21_V_per_m2": 8.27, "asymmetry": 0.18, "isotope": "17O", "quadrupole_coupling_size_MHz": 5.12, "highest_NQR_line_MHz": 1.53}, "O5": {"Vzz_1e21_V_per_m2": 7.87, "asymmetry": 0.21, "isotope": "17O", "quadrupole_coupling_size_MHz": 4.87, "highest_NQR_line_MHz": 1.45}, "O6": {"Vzz_1e21_V_per_m2": 7.82, "asymmetry": 0.35, "isotope": "17O", "quadrupole_coupling_size_MHz": 4.84, "highest_NQR_line_MHz": 1.42}, "O7": {"Vzz_1e21_V_per_m2": -13.2, "asymmetry": 0.84, "isotope": "17O", "quadrupole_coupling_size_MHz": 8.17, "highest_NQR_line_MHz": 2.22}, "N1": {"Vzz_1e21_V_per_m2": -0.33, "asymmetry": 0.88, "Vzz_axis": "at 15° to the line to its nearest atom, an H", "isotope": "14N", "quadrupole_coupling_size_MHz": 0.165, "highest_NQR_line_MHz": 0.16}, "N2": {"Vzz_1e21_V_per_m2": -8.17, "asymmetry": 0.02, "Vzz_axis": "at 83° to the line to its nearest atom, an H", "isotope": "14N", "quadrupole_coupling_size_MHz": 4.04, "highest_NQR_line_MHz": 3.05}, "N3": {"Vzz_1e21_V_per_m2": -7.17, "asymmetry": 0.08, "Vzz_axis": "at 74° to the line to its nearest atom, an H", "isotope": "14N", "quadrupole_coupling_size_MHz": 3.54, "highest_NQR_line_MHz": 2.73}, "N4": {"Vzz_1e21_V_per_m2": -8.23, "asymmetry": 0.14, "Vzz_axis": "at 86° to the line to its nearest atom, an H", "isotope": "14N", "quadrupole_coupling_size_MHz": 4.07, "highest_NQR_line_MHz": 3.19}, "N5": {"Vzz_1e21_V_per_m2": -0.72, "asymmetry": 0.36, "Vzz_axis": "towards a neighbouring H", "isotope": "14N", "quadrupole_coupling_size_MHz": 0.355, "highest_NQR_line_MHz": 0.298}, "N6": {"Vzz_1e21_V_per_m2": 0.57, "asymmetry": 0.7, "Vzz_axis": "towards a neighbouring H", "isotope": "14N", "quadrupole_coupling_size_MHz": 0.28, "highest_NQR_line_MHz": 0.259}, "H1": {"Vzz_1e21_V_per_m2": 2.62, "asymmetry": 0.01, "isotope": "2H", "quadrupole_coupling_size_MHz": 0.181, "highest_NQR_line_MHz": 0.136}, "H2": {"Vzz_1e21_V_per_m2": 2.66, "asymmetry": 0.02, "isotope": "2H", "quadrupole_coupling_size_MHz": 0.184, "highest_NQR_line_MHz": 0.139}, "H3": {"Vzz_1e21_V_per_m2": 2.63, "asymmetry": 0.03, "isotope": "2H", "quadrupole_coupling_size_MHz": 0.182, "highest_NQR_line_MHz": 0.138}, "H4": {"Vzz_1e21_V_per_m2": 3.0, "asymmetry": 0.17, "isotope": "2H", "quadrupole_coupling_size_MHz": 0.207, "highest_NQR_line_MHz": 0.165}, "H5": {"Vzz_1e21_V_per_m2": 2.81, "asymmetry": 0.16, "isotope": "2H", "quadrupole_coupling_size_MHz": 0.195, "highest_NQR_line_MHz": 0.154}, "H6": {"Vzz_1e21_V_per_m2": 2.74, "asymmetry": 0.02, "isotope": "2H", "quadrupole_coupling_size_MHz": 0.189, "highest_NQR_line_MHz": 0.143}, "H7": {"Vzz_1e21_V_per_m2": 2.64, "asymmetry": 0.21, "isotope": "2H", "quadrupole_coupling_size_MHz": 0.182, "highest_NQR_line_MHz": 0.146}, "H8": {"Vzz_1e21_V_per_m2": 2.69, "asymmetry": 0.01, "isotope": "2H", "quadrupole_coupling_size_MHz": 0.186, "highest_NQR_line_MHz": 0.14}, "H9": {"Vzz_1e21_V_per_m2": 2.9, "asymmetry": 0.04, "isotope": "2H", "quadrupole_coupling_size_MHz": 0.2, "highest_NQR_line_MHz": 0.152}, "H10": {"Vzz_1e21_V_per_m2": 2.73, "asymmetry": 0.03, "isotope": "2H", "quadrupole_coupling_size_MHz": 0.189, "highest_NQR_line_MHz": 0.143}, "H11": {"Vzz_1e21_V_per_m2": 2.78, "asymmetry": 0.04, "isotope": "2H", "quadrupole_coupling_size_MHz": 0.192, "highest_NQR_line_MHz": 0.146}, "H12": {"Vzz_1e21_V_per_m2": 2.65, "asymmetry": 0.01, "isotope": "2H", "quadrupole_coupling_size_MHz": 0.183, "highest_NQR_line_MHz": 0.138}, "H13": {"Vzz_1e21_V_per_m2": 3.54, "asymmetry": 0.12, "isotope": "2H", "quadrupole_coupling_size_MHz": 0.245, "highest_NQR_line_MHz": 0.191}, "H14": {"Vzz_1e21_V_per_m2": 3.48, "asymmetry": 0.13, "isotope": "2H", "quadrupole_coupling_size_MHz": 0.24, "highest_NQR_line_MHz": 0.188}, "H15": {"Vzz_1e21_V_per_m2": 2.79, "asymmetry": 0.02, "isotope": "2H", "quadrupole_coupling_size_MHz": 0.193, "highest_NQR_line_MHz": 0.145}, "H16": {"Vzz_1e21_V_per_m2": 3.13, "asymmetry": 0.04, "isotope": "2H", "quadrupole_coupling_size_MHz": 0.216, "highest_NQR_line_MHz": 0.164}, "H17": {"Vzz_1e21_V_per_m2": 2.23, "asymmetry": 0.01, "isotope": "2H", "quadrupole_coupling_size_MHz": 0.154, "highest_NQR_line_MHz": 0.116}}}, "structure": {"cell": {"a": 6.512, "b": 12.856, "c": 6.899, "beta": 103.13}, "sites": [["P", "2a", 0.019, -0.0056, 0.2151], ["P", "2a", 0.1107, 0.8593, 0.5804], ["P", "2a", 0.2557, 0.5, 0.5041], ["O", "2a", 0.0013, 0.258, 0.4866], ["O", "2a", 0.1179, 0.4278, 0.9438], ["O", "2a", 0.1596, 0.0713, 0.1413], ["O", "2a", 0.3108, 0.849, 0.7408], ["O", "2a", 0.3427, 0.5799, 0.3869], ["O", "2a", 0.4034, 0.4196, 0.6186], ["O", "2a", 0.4777, 0.7587, 0.1079], ["N", "2a", 0.0398, 0.7248, 0.1273], ["N", "2a", 0.0523, 0.4425, 0.3451], ["N", "2a", 0.1394, 0.5602, 0.6684], ["N", "2a", 0.1731, 0.9203, 0.3876], ["N", "2a", 0.3932, 0.2199, 0.395], ["N", "2a", 0.4799, 0.027, 0.9409], ["H", "2a", 0.0312, 0.2947, 0.9246], ["H", "2a", 0.0284, 0.163, 0.9595], ["H", "2a", 0.0241, 0.7183, 0.2728], ["H", "2a", 0.0679, 0.4368, 0.2005], ["H", "2a", 0.0798, 0.6319, 0.616], ["H", "2a", 0.1989, 0.7291, 0.1306], ["H", "2a", 0.3334, 0.9249, 0.3929], ["H", "2a", 0.3114, 0.1713, 0.285], ["H", "2a", 0.2836, 0.2547, 0.4603], ["H", "2a", 0.3742, 0.4966, 0.9928], ["H", "2a", 0.3862, 0.0372, 0.0413], ["H", "2a", 0.408, 0.973, 0.836], ["H", "2a", 0.425, 0.791, -0.0222], ["H", "2a", 0.462, 0.3156, 0.8026], ["H", "2a", 0.481, 0.2746, 0.3402], ["H", "2a", 0.4998, 0.5964, 0.1248], ["H", "2a", 0.4963, 0.1719, 0.4952]], "relaxed_in": "r²SCAN+rVV10", "starting_structure": "a measured one from the Crystallography Open Database"}, "ground_state": {"method": "r²SCAN+rVV10", "program": "dft", "energy_above_hull_meV_per_atom": 14, "magnetic_order": "none"}, "notes_on_the_results": {"notes": ["By Löwdin's projections, N2's p orbital along the axis of Vzz holds 1.79 electrons, and the two across it 1.37 each on average; N3's p orbital along the axis of Vzz holds 1.76 electrons, and the two across it 1.37 each on average; N4's p orbital along the axis of Vzz holds 1.79 electrons, and the two across it 1.38 each on average. These counts move charge from anions to cations, so they compare only between sites with like neighbours, and to about 0.03 electron. In our tests such counts followed large changes of a gradient, but not always those of about 10%.", "Where the asymmetry is near 1, Vzz's sign and axis say little."]}, "run_times": {"this_property": ["r²SCAN+rVV10 single point with electric field gradients (66 atoms, 90 k-points): 30 s on 16 vCPUs (AMD EPYC).", "r²SCAN+rVV10 single point (66 atoms, 90 k-points): 61 s on 16 vCPUs (AMD EPYC).", "Together these used 24 vCPU-minutes."]}}